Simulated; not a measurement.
{"formula": "Li3YS3", "space_group": "R-3", "property": "effective masses", "method": {"name": "r²SCAN without spin–orbit coupling or phonons, as the bare bands' conductivity masses, averaged over each edge's carriers at 300 K", "program": "The DFT code and BoltzTraP2 26.3.1", "known_error": "In our tests against HSE06 with spin–orbit coupling, r²SCAN's mean masses were 8% off for the electrons of 12 semiconductors and 13% off for the holes of nine, which were mostly too light."}, "notes": ["A carrier's mass is the harmonic mean over directions.", "The distance to the next band is the least at one k-point, among the states within 0.1 eV of the edge.", "Coordinates of k are in the reciprocal axes of the conventional cell.", "The remaining notes are on the crystal's structure and ground state.", "The gap in r²SCAN is typically 20 to 30% too narrow, by our tests."], "values": {"electron_mass_mₑ": 1.3, "electron_masses_by_direction_mₑ": {"in the ab plane": 0.94, "along c": 5.9}, "electron_density_of_states_mass_mₑ": 4.3, "effective_density_of_conduction_states_at_300_K_per_cm3": 2.2e+20, "conduction_bottom_at": "zone-boundary point k = (0.5, 0, 0.5)", "distance_to_the_next_conduction_band_eV": 0.19, "hole_mass_mₑ": 0.94, "hole_masses_by_direction_mₑ": {"in the ab plane": 2.3, "along c": 0.43}, "hole_density_of_states_mass_mₑ": 1.3, "effective_density_of_valence_states_at_300_K_per_cm3": 3.5e+19, "valence_top_at": "Γ", "distance_to_the_next_valence_band_eV": 0.05}, "structure": {"cell": {"a": 6.966, "c": 19.305}, "sites": [["Li", "18f", 0.0102, 0.3044, 0.1215], ["Y", "6c", 0, 0, 0.3336], ["S", "18f", 0.0042, 0.3658, 0.9164]], "relaxed_in": "r²SCAN", "starting_structure": "a calculated one from the Alexandria database"}, "ground_state": {"method": "r²SCAN", "program": "dft", "energy_above_hull_meV_per_atom": 20, "magnetic_order": "none"}, "run_times": {"this_property": ["r²SCAN single point with band energies, 2 runs (14 atoms, 50 k-points): 12 s (bands at 40 k-points) and 15 s (bands at 44 k-points) on 4 vCPUs (Intel Xeon).", "r²SCAN single point with band energies, 4 runs (14 atoms, 50 k-points): from 12 s to 17 s (both of those: bands at 320 k-points) on 16 vCPUs, summing to 57 s.", "BoltzTraP2, band interpolation and Boltzmann transport (14 atoms, 6 bands, 597 irreducible k-points): 26 s on 4 vCPUs (AMD EPYC).", "Together these used 19 vCPU-minutes."]}}